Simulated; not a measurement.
{"formula": "Fe15O16", "space_group": "C2/m", "property": "Bader charges", "method": {"name": "r²SCAN+U (U = 2.5 eV on Fe), with Bader's analysis of the density", "program": "our DFT code", "known_error": "In our tests on over 100 crystals, our DFT code's and VASP's mean charges of an element differed by 0.01 e in the median, and by about 0.3 e at most, in perchlorates, where our DFT code's match a calculation with all the electrons."}, "notes": ["Sites are numbered by element in the order of the structure's list, and are given only where an element's atoms differ by 0.05 e or more.", "A Bader charge is not an oxidation state: in a salt it's usually smaller, and in an alloy it also counts how the atoms share the space.", "Our own script averages the atoms' charges, and gives any maximum of the density on a bond between two like atoms of a non-metal or metalloid to those atoms.", "The remaining notes are on the crystal's structure and ground state.", "In our tests on oxides, the gap in r²SCAN with a U missed measured ones by 0.5 eV on average, and was about as often too wide as too narrow.", "r²SCAN+U can choose the wrong magnetic order, or give one to a crystal that really has none.", "With a U, an order of the d orbitals can distort a crystal far more than it really does."], "caution": "The crystal's structure or ground state is in some doubt; see the notes after the results.", "values": {"mean_charges_e": {"Fe": 1.47, "O": -1.38}, "charges_of_unlike_sites_e": {"Fe1": 1.43, "Fe2": 1.43, "Fe3": 1.45, "Fe4": 1.4, "Fe5": 1.44, "Fe6": 1.45, "Fe7": 1.69, "Fe8": 1.45, "O1": -1.42, "O2": -1.35, "O3": -1.41, "O4": -1.35, "O5": -1.42, "O6": -1.34}, "mean_basin_volumes_Å3": {"Fe": 9.2, "O": 11.9}}, "structure": {"cell": {"a": 10.532, "b": 6.138, "c": 10.669, "beta": 107.6}, "sites": [["Fe", "2a", 0, 0, 0], ["Fe", "2b", 0, 0.5, 0], ["Fe", "2c", 0, 0, 0.5], ["Fe", "4e", 0.25, 0.25, 0], ["Fe", "4i", 0.246, 0, 0.7447], ["Fe", "4i", 0.2495, 0, 0.2338], ["Fe", "4i", 0.3173, 0, 0.467], ["Fe", "8j", 0.0026, 0.249, 0.2557], ["O", "4i", 0.1157, 0, 0.8568], ["O", "4i", 0.1257, 0, 0.3806], ["O", "4i", 0.3801, 0, 0.12], ["O", "4i", 0.3845, 0, 0.6513], ["O", "8j", 0.1299, 0.2392, 0.1189], ["O", "8j", 0.1322, 0.2614, 0.6268]], "relaxed_in": "r²SCAN+U (U = 2.5 eV on Fe)", "starting_structure": "a calculated one from the Materials Project"}, "ground_state": {"method": "r²SCAN+U", "program": "our DFT code", "energy_above_hull_meV_per_atom": 57, "magnetic_order": "ferrimagnetic"}, "notes_on_the_results": {"notes": ["The remaining notes are on the crystal's structure and ground state.", "The crystal's relaxation began in space group R-3m with 31 atoms in the primitive cell, and didn't keep that symmetry.", "The lowest calculated mixture of competing phases rests on the fitted energy of Fe, with which that metal's compounds are usually off by 0.1 eV for each of its atoms, and seldom by over 0.3. Alloys and other metal-rich compounds of Fe are left out in r²SCAN+U, and one of them might lower the mixture."]}, "run_times": {"this_property": ["Our DFT code, r²SCAN+U single point with Bader charges (31 atoms, 108 k-points, spin-polarised): 90 s on 16 vCPUs (AMD EPYC)."]}}